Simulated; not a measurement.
{"formula": "Ag12Zn3In", "space_group": "P4/mmm", "property": "Bader charges", "method": {"name": "r²SCAN, with Bader's analysis of the density", "program": "our DFT code", "known_error": "In our tests on over 100 crystals, our DFT code's and VASP's mean charges of an element differed by 0.01 e in the median, and by about 0.3 e at most, in perchlorates, where our DFT code's match a calculation with all the electrons."}, "notes": ["Sites are numbered by element in the order of the structure's list, and are given only where an element's atoms differ by 0.05 e or more.", "A Bader charge is not an oxidation state: in a salt it's usually smaller, and in an alloy it also counts how the atoms share the space.", "Our own script averages the atoms' charges, and gives any maximum of the density on a bond between two like atoms of a non-metal or metalloid to those atoms.", "Electrons between the atoms, as in an electride, count as an atom's unless the density has a maximum there."], "structure": {"cell": {"a": 4.096, "c": 16.161}, "sites": [["Ag", "1a", 0, 0, 0], ["Ag", "1b", 0, 0, 0.5], ["Ag", "2g", 0, 0, 0.244], ["Ag", "4i", 0, 0.5, 0.1219], ["Ag", "4i", 0, 0.5, 0.3665], ["Zn", "1c", 0.5, 0.5, 0], ["Zn", "2h", 0.5, 0.5, 0.2444], ["In", "1d", 0.5, 0.5, 0.5]], "relaxed_in": "r²SCAN", "starting_structure": "a calculated one from the Alexandria database"}, "values": {"mean_charges_e": {"Ag": -0.12, "Zn": 0.33, "In": 0.44}, "charges_of_unlike_sites_e": {"Ag1": -0.1, "Ag2": -0.17, "Ag3": -0.1, "Ag4": -0.11, "Ag5": -0.12}, "mean_basin_volumes_Å3": {"Ag": 17.6, "Zn": 13.9, "In": 18.1}}, "ground_state": {"method": "r²SCAN", "program": "our DFT code", "energy_above_hull_meV_per_atom": 19, "magnetic_order": "none"}, "run_times": {"this_property": ["Our DFT code, r²SCAN single point with Bader charges (16 atoms, 768 k-points): 15 s on 16 vCPUs (AMD EPYC)."]}}